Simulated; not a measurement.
{"formula": "Sr2TbAlSe5", "space_group": "Cmc2_1", "property": "point defect", "of": {"defect": "Sr on Tb's site"}, "method": {"name": "DD-RSH-CAM supercell at one k-point, with the atoms held where r²SCAN+rVV10 left them after a search in PBEsol, and corrected for its size", "program": "VASP 6.6.1, with our DFT code for the band gap and the permittivities, and pydefect 0.10.1 for the correction"}, "notes": ["Charges from +1 to −1 were calculated, in a supercell of 54 atoms whose images lie 11.0 Å apart. There, at one mean-value k-point, away from Γ, VASP relaxed nine defect structures with PBEsol, and then, with r²SCAN+rVV10, the best at each charge that the defect held. A relaxation stops, often at its first step in the second functional, once it is predicted to gain under 4 meV more in the first or 8 meV in the second, and that gain is counted. One that runs out of steps may have up to 50 meV left. The size correction (after Kumagai and Oba) uses a static permittivity of 12.5 to 13.1 by axis.", "This Sr has no valence electron left to give once the defect's charge is −1, so at +1 the further holes are on the host's atoms. Only the nearest neighbours are listed, so longer bonds may be left out.", "The remaining notes are on the crystal's structure and ground state.", "Tb is calculated as trivalent, with its 4f electrons held in the core, so their moment and levels are left out. Its PAW file is pslibrary's, regenerated with an added f projector that was set by agreement with VASP.", "The gap in r²SCAN+rVV10 is usually too narrow, but the 4f levels that are left out, above all Pr's and Tb's, can really lie inside a wide gap, and make the real one narrower still."], "caution": "Some of these results are doubtful; see the notes after them.", "structure": {"cell": {"a": 4.088, "b": 18.367, "c": 12.823}, "sites": [["Sr", "4a", 0, 0.1168, 0], ["Sr", "4a", 0, 0.1248, 0.3561], ["Tb", "4a", 0, 0.2064, 0.655], ["Al", "4a", 0, 0.4425, 0.2549], ["Se", "4a", 0, 0.0423, 0.6505], ["Se", "4a", 0, 0.2941, 0.0053], ["Se", "4a", 0, 0.3166, 0.3137], ["Se", "4a", 0, 0.356, 0.6761], ["Se", "4a", 0, 0.4975, 0.9148]], "relaxed_in": "r²SCAN+rVV10", "starting_structure": "a calculated one from the Alexandria database"}, "values": {"host_band_gap_eV": 2.89, "stable_charges": null, "transition_levels": [{"charges": "+1/-1", "above_valence_band_eV": null, "below_conduction_band_eV": null}]}, "ground_state": {"method": "r²SCAN+rVV10", "program": "our DFT code", "energy_above_hull_meV_per_atom": 8, "magnetic_order_without_4f_moments": "none"}, "notes_on_the_results": {"notes": ["VASP then ran DD-RSH-CAM on four of the defect's structures and on the perfect cell, with the atoms held. Those are the states that were stable in r²SCAN or might become so, and the hybrid hasn't tested any other charge. The valence-band top is the perfect cell's highest level, moved by r²SCAN's step from its k-point to the true top, and the gap of 2.9 eV is DD-RSH-CAM's by our DFT code. The 4f electrons of Tb are held in the core, so any band edge, level or trapping that they would bring is left out. DD-RSH-CAM's share of exact exchange falls from 100% at short range to 18% at long range, which is the inverse of the crystal's electronic permittivity, and is half way between at 0.4 Å.", "As the Fermi level rises through the gap, the defect's charge seems to go from +1 to −1. (+1/−1) isn't settled: at a charge of 0, the study in r²SCAN, with self-interaction taken out, traps its hole, and the hybrid binds it less than that study does, and by under 0.6 eV if at all, on a structure from that study. Whatever that state's energy, the charges +1 and −1 cross 0.33 eV above the valence-band top and 2.56 eV below the conduction-band bottom, so the acceptor level is at least that deep. The charge of +1 may not be stable at all, since the state at a charge of 0 may lie lower.", "Counting from the valence-band top, the study from r²SCAN+rVV10's energies, in HSE06's gap of 2.5 eV, has (0/−1) at 0.38 eV. That puts (0/−1) 2.08 eV below HSE06's conduction-band bottom. That study's energy at a charge of 0 isn't plain r²SCAN's, whose self-interaction tends to spread a carrier. The trapped hole's energy is taken from its orbital, as calculated in the same structure without that carrier.", "At a charge of −1, it has 6 Se at 2.96 to 3.16 Å, where Tb had 6 Se at 2.76 to 3.01 Å. At a charge of +1, it has 6 Se at 2.88 to 3.02 Å and 1 Al at 3.36 Å, where Tb had 6 Se at 2.76 to 3.01 Å, and lies 0.6 Å off the site, and 2 Se atoms have moved 0.8 to 0.9 Å off their sites, and two Se have formed a bond of 2.46 Å.", "With self-interaction taken out, the study in r²SCAN traps a hole 0.38 eV from the valence-band top, at a charge of 0. Methods can differ by half an eV or more on such a carrier, even on one structure.", "These further numbers aren't settled. A state at a charge of 0 isn't counted, since a carrier is bound less than in r²SCAN with its self-interaction taken out. If it is counted, then by DD-RSH-CAM's own states, at +1, 0 and −1, the metastable (0/−1) lies 0.29 eV above the valence-band top.", "No starting structure put a second hole into the first one's distortion, so a state with two may lie lower than any here, which would deepen its level or add one."], "on_the_method": {"known_error": "This sort of defect wasn't checked systematically, but donors' levels deeper than 0.1 eV were 0.4 eV from measured ones on average, and anion vacancies' 0.2 eV."}}, "run_times": {"this_property": ["Our DFT code, r²SCAN DFPT permittivity and Born charges with their ground state (18 atoms, 40 k-points, 384-point k-mesh for the field's response in a reduced basis): 11 min on 16 vCPUs (Intel Xeon).", "Our DFT code, RPA@r²SCAN dielectric matrix at one q-point with its ground state (18 atoms, 3 k-points, 2,008 empty bands, 150 eV screening cutoff): 4.6 min on 16 vCPUs (Intel Xeon).", "Our DFT code, DD-RSH-CAM single point (18 atoms, 20 k-points): 3.7 min on 16 vCPUs (Intel Xeon).", "Our DFT code, r²SCAN single point, 2 runs (18 atoms): 32 s (20 k-points) and 84 s (80 k-points) on 4 vCPUs (Intel Xeon).", "Our DFT code, r²SCAN single point with band energies (18 atoms, 20 k-points, bands at 48 k-points): 29 s on 16 vCPUs (Intel Xeon).", "Our DFT code, r²SCAN single point with band energies, 2 runs (18 atoms): 26 s (20 k-points, bands at 9 k-points) and 61 s (81 k-points, bands at 4 k-points) on 4 vCPUs (Intel Xeon).", "Our DFT code, HSE06 single point (18 atoms, 20 k-points): 3.3 min on 16 vCPUs (Intel Xeon).", "Our DFT code, r²SCAN DFPT Γ-point phonons, permittivity and Born charges with their ground state (18 atoms, 40 k-points, 384-point k-mesh for the field's response in a reduced basis): 40 min on 16 vCPUs (Intel Xeon).", "pydefect, finite-size charge corrections, 19 runs: 2 to 4 s each on 4 vCPUs (AMD EPYC), summing to 58 s.", "Its runs, timed or not, include those on the perfect crystal, and the semilocal search for the defect's structures."]}}